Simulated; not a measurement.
{"formula": "Ag2TeS", "space_group": "P1", "property": "relaxed structure and formation energy", "method": {"name": "r²SCAN", "program": "dft", "known_error": "On compounds other than oxides and halides in our tests, it missed measured formation enthalpies by 0.06 eV per atom and volumes by 1.6% on average. Its competing phases and elements may have used any of our builds. Put on one zero, their energies agreed within 0.13 meV per atom in nine of ten, but about one magnetic run in fifty ended in another state."}, "notes": ["A learned potential took the relaxation's first steps, and DFT finished it. No distortion of lower symmetry was looked for, except any that an order of spins or orbitals brings, so the crystal may be unstable against one.", "The values with spin–orbit coupling rest on a further run, with no atom moved. All the others leave it out.", "The hull is built from a list of measured and predicted phases of these elements, in the same method. Most of those were relaxed by a learned potential and then loosely by DFT, which in a few left the potential's cell as it was.", "In our tests the cohesive energies of 22 transition metals missed by 0.4 eV per atom on average, and a compound carries its elements' errors in proportion.", "A label such as Ag1 counts that element's sites, in the structure's order.", "The formation energy is relative to fcc Ag, trigonal Te and orthorhombic S₈.", "r²SCAN puts Cu's and Ag's filled d levels too high, so such a compound's gap is typically 0.6 to 1.1 eV too narrow, and can close."], "caution": "Some of these results are doubtful; see the notes after them.", "values": {"formation_energy_eV_per_atom": -0.026, "energy_above_hull_meV_per_atom": 71, "cohesive_energy_eV_per_atom": 2.77, "band_gap_eV": 0.47, "gap_is_direct": false, "least_direct_gap_eV": 0.52, "density_g_per_cm3": 6.82, "volume_Å3_per_atom": 22.85, "magnetic_order": "none", "formation_energy_with_spin_orbit_eV_per_atom": -0.021, "band_gap_with_spin_orbit_eV": 0.41, "least_direct_gap_with_spin_orbit_eV": 0.45, "dimensions_of_bonding": 3, "is_polar": true, "nearest_neighbours_Å": {"Ag–S": 2.41, "Te–S": 2.46}, "neighbours": {"Ag1": "1 S at 2.49 Å, 2 Te at 2.74 and 3.26 Å and 4 Ag (2 at 2.81, 1 at 2.93 and 1 at 3.23 Å) [1 more Te at 3.36 Å]", "Ag2": "2 S at 2.55 and 2.90 Å, 2 Te at 2.87 and 2.90 Å and 2 Ag at 2.93 and 3.07 Å [AgS₂Te₂, with angles of 84 to 138°]", "Ag3": "2 S at 2.41 and 2.87 Å, 3 Te (1 at 2.69, 1 at 3.46 and 1 at 3.51 Å) and 2 Ag at 2.81 Å [1 more Te at 3.65 Å]", "Ag4": "2 S at 2.68 and 2.72 Å (170° apart), 3 Te (1 at 3.02, 1 at 3.30 and 1 at 3.48 Å) and 2 Ag at 3.07 and 3.23 Å [2 more Te at 3.82 to 3.86 Å]", "Te1": "1 S at 2.54 Å and 6 Ag (3 at 2.69 to 2.90 and 3 at 3.26 to 3.36 Å)", "Te2": "1 S at 2.46 Å and 5 Ag (2 at 2.74 to 3.02 and 3 at 3.46 to 3.51 Å)", "S1": "1 Te at 2.46 Å and 3 Ag (1 at 2.49, 1 at 2.55 and 1 at 2.87 Å)", "S2": "4 Ag at 2.41 to 2.90 Å and 1 Te at 2.54 Å"}, "lowest_mixture_of_other_formulas": [{"formula": "Ag2Te", "space_group": "P2_1/c", "share_of_atoms": 0.5, "formation_energy_eV_per_atom": -0.103, "structure_is_from": "our own calculations"}, {"formula": "Ag2TeS3", "space_group": "Cc", "share_of_atoms": 0.5, "formation_energy_eV_per_atom": -0.09, "structure_is_from": "the Materials Project"}], "energy_above_that_mixture_meV_per_atom": 71}, "structure": {"cell": {"a": 5.381, "b": 6.21, "c": 6.091, "alpha": 77.52, "beta": 88.9, "gamma": 67.28}, "sites": [["Ag", "1a", 0, 0, 0], ["Ag", "1a", 0.0941, 0.7452, 0.4755], ["Ag", "1a", 0.4532, 0.1098, 0.8865], ["Ag", "1a", 0.8579, 0.2809, 0.4771], ["Te", "1a", 0.54, 0.8684, 0.3207], ["Te", "1a", 0.7618, 0.483, 0.9748], ["S", "1a", 0.1478, 0.601, 0.9027], ["S", "1a", 0.3722, 0.2404, 0.4827]], "relaxed_in": "r²SCAN", "before_relaxation": {"source": "a calculated one from the Alexandria database", "space_group": "P1", "cell": {"a": 5.298, "b": 6.232, "c": 6.237, "alpha": 80.01, "beta": 89.85, "gamma": 67.33}, "sites": [["Ag", "1a", 0, 0, 0], ["Ag", "1a", 0.1134, 0.7347, 0.4451], ["Ag", "1a", 0.4507, 0.1086, 0.8339], ["Ag", "1a", 0.857, 0.3146, 0.374], ["Te", "1a", 0.5494, 0.8729, 0.2613], ["Te", "1a", 0.7619, 0.4925, 0.9058], ["S", "1a", 0.1597, 0.613, 0.8562], ["S", "1a", 0.3857, 0.2446, 0.4397]]}}, "notes_on_the_results": {"notes": ["With a gap as narrow as this crystal's, r²SCAN can put the wrong valley lowest, as it does in Ge.", "The crystal's relaxation moved far from the starting structure.", "Another structure of this formula, one from Alexandria in space group Cmc2_1, lies 12 meV per atom below the crystal. That structure has a formation energy of −0.038 eV per atom and 25.0 Å³ per atom, and is listed with 8 atoms in its primitive cell. On its own mesh of k-points, that structure's gap is zero in r²SCAN.", "No moments survive from a start with parallel spins.", "The band gap is indirect, from a point near k = (0.1, −0.44, 0.01) to a point near k = (0.01, 0.42, 0.02). At their nearest, the two edges' k-points lie 0.15 Å⁻¹ apart. The least direct gap lies at a point near k = (0.04, −0.42, 0). Here k is in the reciprocal axes of the conventional cell."]}, "run_times": {"relaxation_and_ground_state": ["The learned potential PET-MAD, first guess at the structure, which DFT may not use (8 atoms): 16 s on 4 vCPUs (Intel Xeon).", "r²SCAN single point, 3 runs (8 atoms): from 16 s (64 k-points) to 33 s (60 k-points, spin-polarised) on 4 vCPUs (Intel Xeon), summing to 79 s.", "r²SCAN single point (8 atoms, 288 k-points): 17 s on 16 vCPUs (Intel Xeon).", "r²SCAN relaxation (8 atoms, 120 k-points, 16 steps): 42 s on 16 vCPUs (Intel Xeon).", "r²SCAN single point with band energies, 3 runs (8 atoms, 150 k-points): from 12 s (bands at 60 k-points) to 18 s (bands at 410 k-points) on 16 vCPUs, summing to 43 s.", "r²SCAN single point with band energies (8 atoms, 150 k-points, bands at 30 k-points): 41 s on 4 vCPUs (Intel Xeon).", "r²SCAN+SOC single point with band energies (8 atoms, 64 k-points, bands at 16 k-points): 24 s on 16 vCPUs (Intel Xeon).", "Together these used 43 vCPU-minutes."]}}